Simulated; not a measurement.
{"formula": "MgWO4", "space_group": "P2/c", "property": "a first look at the phonon spectrum and its stability", "method": {"name": "harmonic phonons in a learned potential, starting from the crystal as relaxed in r²SCAN", "program": "the learned potential PET-MAD", "settings": {"potential": "PET-MAD"}, "run_in": "PET-MAD", "by_quantity": ["standard entropy: PET-MAD, harmonic, on a structure that the potential relaxed and DFT didn't, at 298 K", "heat capacity: PET-MAD, harmonic, at constant volume, on a structure that the potential relaxed and DFT didn't, at 298 K", "highest phonon at Γ without LO–TO splitting: PET-MAD, harmonic, on a structure that the potential relaxed and DFT didn't"], "in_general": "The potential, and not DFT, relaxes the crystal. Force constants come from moving each atom in a supercell. A potential has no electric fields or spins, so the LO–TO splitting is missing. In PET-MAD, 14 of 217 non-magnetic crystals known at room temperature have imaginary modes, and nine in ten of the stable ones' entropies lie within 8% of measured ones (CRC Handbook; Robie and Hemingway, 1995). The potential gives the forces, and no DFT is run. Our own scripts relax the crystal, and find the force constants and frequencies at the calculated wavevectors. phonopy interpolates, and the scripts sum over its modes."}, "notes": ["Harmonic phonons in the learned potential PET-MAD, which learned r²SCAN, from moving each atom in a supercell at least 13 Å across. The potential itself relaxed the crystal, to 10.90 Å³ per atom, and every value here is for that structure, which DFT didn't relax. The potential has no electric fields, so a polar insulator's LO–TO splitting is missing, and the top of its spectrum may be too low.", "Dispersion: every mode's frequency in cm⁻¹ along three lines from Γ, in the reciprocal axes of the conventional cell, up to the wave that doubles the primitive cell. A point with * is interpolated."], "caution": "Some of these results are doubtful; see the notes after them.", "structure": {"cell": {"a": 4.685, "b": 5.687, "c": 4.923, "beta": 90.5}, "sites": [["Mg", "2e", 0, 0.1712, 0.25], ["W", "2f", 0.5, 0.6827, 0.25], ["O", "4g", 0.243, 0.1229, 0.5995], ["O", "4g", 0.284, 0.3925, 0.0634]], "relaxed_in": "r²SCAN", "starting_structure": "a measured one from the Crystallography Open Database"}, "values": {"has_no_imaginary_phonon_by_a_learned_potential": true, "lowest_optical_phonon_at_Γ_(negative_if_imaginary)_by_a_learned_potential_in_cm⁻¹": 89, "highest_phonon_at_Γ_without_the_LO_shift_by_a_learned_potential_in_cm⁻¹": 883, "lowest_phonon_among_the_waves_that_double_the_cell_(negative_if_imaginary)_by_a_learned_potential_in_cm⁻¹": 25, "most_imaginary_phonon_(negative_or_0_if_there_is_none)_by_a_learned_potential_in_cm⁻¹": 0, "top_of_the_phonon_spectrum_by_a_learned_potential_in_cm⁻¹": 905, "mean_phonon_frequency_by_a_learned_potential_in_cm⁻¹": 394, "ratio_of_the_lowest_phonon_gap's_upper_edge_to_its_lower_(1_if_there_is_no_gap)_by_a_learned_potential": 1.01, "zero-point_energy_by_a_learned_potential_in_meV_per_atom": 73.3, "vibrational_entropy_at_298_K_by_a_learned_potential_in_J/(K·mol_of_atoms)": 17.6, "harmonic_heat_capacity_at_298_K_by_a_learned_potential_in_J/(K·mol_of_atoms)": 18.3}, "notes_on_the_results": {"notes": ["Stability: no mode is imaginary at the wavevectors that were calculated. Between them the interpolation dips to 26i cm⁻¹ in a few modes, which is probably its own error.", "At Γ the optical modes are at 89, 147, 176, 193, 207, 232, 256, 261, 263, 272, 286, 292, 302, 326, 334, 347, 349, 353, 389, 408, 430, 449, 488, 492, 523, 545, 651, 651, 684, 759, 780, 840 and 883 cm⁻¹. The whole spectrum's top is 905 cm⁻¹.", "On the zone's boundary, where a wave doubles the cell, the lowest mode at each point is 25 cm⁻¹ at q = (0, 1/2, 0), 68 cm⁻¹ at q = (1/2, 0, 0), 88 cm⁻¹ at q = (0, 0, 1/2), 89 cm⁻¹ at q = (1/2, 1/2, 0), 95 cm⁻¹ at q = (1/2, 1/2, 1/2), 96 cm⁻¹ at q = (1/2, 0, 1/2) and 97 cm⁻¹ at q = (0, 1/2, 1/2). The softest has 82% of its kinetic energy on W, and moves the atoms mostly along a. W moves furthest. Here q is in the reciprocal axes of the conventional cell.", "Branches, with each element's share of their kinetic energy: 28 from 0 to 538 cm⁻¹ (59% O, 21% Mg, 20% W); 8 from 545 to 905 cm⁻¹ (94% O). The gap between them is 7 cm⁻¹ wide, and the frequency of its upper edge is 1.01 times that of its lower edge.", "The mean frequency is 394 cm⁻¹. By element it is 294 for Mg, 187 for W and 471 for O. At 298 K the root-mean-square displacement along one axis, averaged over all directions, is 0.092 Å for Mg, 0.079 Å for W and 0.090 Å for O. No displacement here counts as a value, and each may be far off, since they rest on the longest waves, which the interpolation makes too soft.", "The zero-point energy is 73.3 meV per atom, and the vibrational free energy, with it, is 49 meV per atom at 298 K, −30 at 600 K and −191 at 1000 K. At 298 K the entropy is 17.6 and the heat capacity at constant volume 18.3 J/(K·mol of atoms), which is 73% of 3R. These leave out anharmonicity, thermal expansion and any part of the electrons or spins.", "Along (ζ, 0, 0), ζ = 0: 0 (×3), 89, 147, 176, 193, 207, 232, 256, 261, 263, 272, 286, 292, 302, 326, 334, 347, 349, 353, 389, 408, 430, 449, 488, 492, 523, 545, 651, 651, 684, 759, 780, 840, 883; ζ = 1/4*: 23, 68, 96, 99, 146, 185, 211, 214, 230, 257, 258, 261, 277, 291, 302, 312, 315, 325, 336, 365, 372, 401, 426, 434, 449, 473, 500, 529, 591, 655, 666, 674, 760, 811, 856, 885; ζ = 1/2: 68, 83, 87, 132, 151, 183, 204, 210, 229, 251, 259, 260, 268, 288, 293, 301, 305, 333, 336, 352, 379, 410, 432, 440, 452, 456, 498, 532, 606, 658, 666, 668, 744, 859, 867, 880.", "Along (0, ζ, 0), ζ = 0: as above; ζ = 1/4*: 26i, 50, 78, 89, 152, 156, 201, 228, 240, 257, 263, 266, 273, 281, 290, 310, 312, 346, 354, 367, 384, 385, 406, 437, 438, 483, 507, 527, 549, 653, 684, 696, 752, 782, 860, 895; ζ = 1/2: 25, 77, 93, 116, 138, 157, 205, 235, 240, 261, 262, 270, 280, 285, 288, 295, 316, 344, 368, 370, 389, 397, 400, 431, 449, 474, 515, 533, 552, 653, 691, 738, 753, 778, 896, 897.", "Along (0, 0, ζ), ζ = 0: as above; ζ = 1/4*: 6, 46, 91, 101, 145, 160, 190, 206, 237, 251, 263, 266, 273, 286, 304, 318, 327, 342, 347, 353, 378, 383, 402, 431, 450, 476, 500, 526, 634, 648, 664, 684, 773, 787, 854, 873; ζ = 1/2: 88 (×2), 124 (×2), 152 (×2), 212 (×2), 233 (×2), 252 (×2), 278 (×2), 318 (×2), 331 (×2), 354 (×2), 370 (×2), 428 (×2), 456 (×2), 516 (×2), 657 (×2), 691 (×2), 810 (×2), 863 (×2)."], "on_the_method": {"caveats": ["Stability: no mode is imaginary at the wavevectors that were calculated. Between them the interpolation dips to 26i cm⁻¹ in a few modes, which is probably its own error."]}}, "run_times": {"this_calculation": ["The learned potential PET-MAD, relaxation, and finite-displacement phonons in a supercell (192 atoms, 72 displacements): 76 s on 4 vCPUs (AMD EPYC).", "phonopy, phonon spectrum and thermal properties from given force constants (12 atoms): 2 s on 4 vCPUs (AMD EPYC).", "phonopy, phonon dispersion from given force constants (12 atoms): 1 s on 4 vCPUs (AMD EPYC).", "Together these used 5.3 vCPU-minutes."]}}